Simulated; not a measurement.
{"material": "amorphous SiO₂/largely crystalline HfO₂ with an oxide layer of 75% Ga and 25% Ge", "family": "dipole layers between amorphous silica and largely crystalline hafnia", "design": {"dopant": "Ge", "codopant": "Ga", "share": 75}, "added_cations_1e14_per_cm2": {"Ga": 5.44, "Ge": 1.81}, "method": "Learned potentials made this structure. NEP89 quenched the two films, and PET-MAD relaxed them, and then, with every mass set to 25 u, melted the middle of the stack at 5000 K, held it at 3200 K for 4.5 ps, cooled it to 1400 K in 9 ps and then to 100 K, and relaxed it. r²SCAN at 500 eV (PAW, Γ point, dipole correction) then relaxed it for up to 12 steps, towards 0.12 eV/Å. Atoms tagged 0 stayed where the potentials put them, and those tagged 2 moved as one body. The undoped stacks' and crystalline oxides' values were calculated beforehand in the DFT code, with the same PAW files. A threshold shift is the vacuum step of a blank, which is the same stack with a layer of HfO₂, less this stack's.", "check_against_measurements": "This method missed its check: for six elements, differences between mean shifts were 0.32 V off, where 0.25 was allowed and predicting no change gives 0.44. That supports a large change's direction, and not its size. The other quantities are unchecked. No measured shift was compared for Ga. No measured shift was compared for Ge.", "limits": "There is no silicon channel, gate metal or fixed charge, and the layer was put at the interface by hand. The potentials have no explicit long-range electrostatics. PET-MAD's energies favour large dipoles more than r²SCAN's do, so it probably exaggerates differences between layers. The slab's free faces can set its gap. The melt's height is fixed by an assumed volume for each oxide, which the added thickness mostly repeats.", "note": "This is one small glass. Its step scatters from glass to glass by 0.6 to 1.2 V, depending on the layer, so only the mean of many is a prediction. A state's shares are as the DFT code divides it among the atoms, and another division would give other shares.", "zero_of_the_shifts": "The blank only adds HfO₂ to HfO₂, which should shift nothing, yet its vacuum step lies 0.26 ± 0.05 V from that of the stack with no layer, for an unknown cause. So the zero of these shifts is unsure by about that much, and those from the blank were mostly more negative than the measured ones.", "threshold_shift_of_all_cells_V": {"mean": 0.175, "standard_error": 0.072, "cells": 128, "mean_from_the_stack_with_no_layer": 0.44}, "r2SCAN": {"vacuum_step_hafnia_less_silica_eV": -1.954, "slab_gap_eV": 3.322, "highest_filled_state_shares": {"O": 0.95, "Si": 0.04, "Hf": 0.0, "Ga": 0.01, "Ge": 0.0}, "lowest_empty_state_shares": {"O": 0.55, "Si": 0.03, "Hf": 0.17, "Ga": 0.07, "Ge": 0.19}, "threshold_shift_V": 1.5, "largest_force_left_eV_per_angstrom": 0.073, "dopants": {"Ga": {"effective_coordination_number": 3.98, "oxygen_bond_angstrom": 1.859, "share_of_its_oxygens_on_Si": 0.38, "share_of_its_oxygens_on_Hf": 0.58}, "Ge": {"effective_coordination_number": 4.27, "oxygen_bond_angstrom": 1.798, "share_of_its_oxygens_on_Si": 0.62, "share_of_its_oxygens_on_Hf": 0.25}}, "Si_O_Si_bridges": 41, "oxygens_on_one_Si": 14, "O_O_bonds": 0}, "structure_from_the_learned_potentials": {"cell_angstrom": [10.5, 10.5, 29.0], "elements": "O O Si Si Si O O O Si O O Si O O Si O Si O Si Si O O O O O Si O Si O O O O Si O Si Si O O Si O O O O Si O O O O O O Si O O Si O O O O O O Si O Si O Si Si O O O Si Si O O O O O O O Hf O O Hf O Hf O Hf Hf O Hf O Hf Hf O O Hf O O O Hf O O O O O O Hf O O Hf O O Hf O O Hf O Hf O Hf O Hf Hf Hf O Hf O Hf O O O Hf O O O O O O O O O Hf O O Hf Ga Ge O Ga O Ga O Ga O O Ga Ge O O O O Ga O O O O", "tags": "111000111001100110111010000111100000001000100111101011110011111010111000221111211121221112211211222122211221112111112111122122111212121122111112111111111111111111111", "positions_angstrom": [[4.885, 8.887, 10.46], [9.727, 0.983, 10.494], [1.787, 9.338, 12.027], [5.177, 0.056, 6.935], [10.236, 8.836, 7.32], [8.065, 0.122, 8.634], [4.571, 4.812, 12.841], [2.629, 3.776, 14.226], [6.253, 0.908, 12.697], [1.141, 4.42, 7.714], [4.697, 5.555, 5.754], [3.659, 5.065, 14.134], [1.805, 7.549, 17.607], [2.021, 5.082, 5.349], [1.091, 3.98, 6.148], [1.102, 6.126, 9.628], [1.411, 6.677, 13.243], [6.965, 6.523, 6.897], [9.159, 10.15, 9.742], [4.775, 4.91, 9.543], [7.518, 9.738, 17.251], [5.476, 10.496, 8.498], [8.102, 6.882, 9.275], [4.266, 1.364, 6.536], [8.49, 2.088, 6.905], [3.159, 6.142, 5.88], [2.283, 10.496, 5.564], [5.148, 10.425, 10.068], [1.734, 7.662, 12.018], [0.334, 9.634, 12.733], [4.86, 6.334, 10.31], [9.384, 10.019, 6.525], [2.674, 8.983, 6.078], [4.204, 9.258, 6.655], [2.622, 1.268, 6.548], [8.585, 3.684, 6.561], [8.774, 4.814, 7.742], [2.877, 6.382, 7.467], [2.339, 0.846, 9.734], [6.706, 0.15, 6.328], [2.934, 7.616, 5.196], [1.292, 8.655, 6.909], [1.781, 10.006, 10.53], [8.154, 0.487, 7.056], [1.854, 2.555, 5.969], [8.53, 9.108, 10.789], [3.216, 4.593, 9.294], [5.754, 10.334, 13.765], [5.376, 3.776, 10.55], [9.471, 7.399, 7.128], [5.578, 3.764, 12.134], [7.084, 4.106, 5.97], [6.875, 7.344, 11.545], [0.124, 2.256, 10.964], [6.248, 0.5, 11.124], [4.688, 10.02, 18.872], [10.009, 3.853, 5.715], [5.543, 4.683, 8.118], [0.379, 7.44, 14.346], [9.424, 6.66, 11.524], [8.273, 7.497, 10.781], [7.137, 4.194, 12.476], [10.291, 9.105, 14.146], [2.164, 1.002, 8.108], [5.29, 7.557, 11.326], [2.068, 5.464, 8.53], [1.552, 2.16, 10.228], [3.873, 0.917, 10.201], [5.359, 2.307, 12.829], [8.352, 6.4, 7.76], [6.032, 5.204, 6.644], [10.206, 9.215, 8.901], [9.332, 3.353, 22.159], [1.827, 10.213, 21.541], [10.236, 1.814, 20.363], [6.519, 7.446, 15.413], [1.009, 2.38, 15.286], [4.821, 7.276, 18.026], [3.269, 8.614, 21.989], [4.93, 1.829, 20.183], [7.401, 4.48, 20.166], [8.851, 8.519, 18.501], [9.911, 8.697, 23.804], [5.937, 3.595, 21.162], [1.857, 1.618, 23.466], [3.038, 1.577, 21.803], [0.466, 0.848, 16.596], [4.965, 5.748, 20.888], [5.632, 3.413, 16.425], [4.086, 3.395, 21.955], [8.644, 1.434, 21.955], [0.665, 0.13, 19.856], [4.606, 5.064, 15.485], [6.768, 4.769, 22.7], [6.023, 0.052, 20.857], [1.499, 5.135, 16.301], [9.723, 7.047, 21.918], [7.17, 7.76, 23.731], [5.894, 6.633, 22.779], [7.502, 6.921, 18.562], [9.838, 10.188, 21.664], [1.462, 3.569, 21.666], [1.938, 8.665, 23.619], [0.948, 2.714, 17.833], [2.955, 8.219, 19.974], [0.584, 6.94, 23.379], [1.681, 6.829, 21.681], [2.176, 0.079, 17.89], [5.923, 7.33, 19.8], [2.175, 5.104, 19.802], [1.85, 5.044, 23.689], [3.936, 1.319, 18.504], [2.953, 9.866, 12.973], [6.748, 2.139, 22.114], [7.854, 1.131, 17.948], [7.286, 9.004, 19.97], [8.677, 5.257, 21.92], [9.284, 8.056, 16.584], [0.825, 3.47, 19.719], [4.672, 7.667, 12.798], [1.339, 6.996, 19.583], [2.981, 5.19, 21.98], [0.469, 3.402, 23.36], [10.076, 6.599, 18.455], [8.34, 8.556, 22.326], [9.853, 1.436, 23.647], [3.429, 8.772, 17.601], [9.862, 4.788, 20.065], [7.609, 1.073, 19.914], [7.337, 10.35, 22.323], [0.253, 6.61, 16.483], [9.874, 5.227, 23.7], [8.702, 9.186, 14.198], [5.354, 8.405, 21.542], [7.381, 6.87, 21.326], [3.684, 2.804, 16.981], [3.899, 6.78, 23.041], [4.265, 0.038, 22.227], [5.896, 1.757, 17.541], [0.072, 8.674, 19.707], [8.45, 5.1, 18.529], [2.337, 1.696, 19.89], [6.312, 4.898, 17.459], [0.645, 10.286, 23.253], [7.743, 8.726, 15.657], [7.973, 3.099, 13.517], [9.539, 3.664, 14.183], [5.668, 6.451, 16.58], [0.862, 5.17, 12.761], [0.001, 5.384, 10.856], [7.208, 3.274, 15.158], [4.354, 9.109, 13.907], [9.266, 5.146, 16.542], [8.334, 3.154, 17.892], [8.982, 3.382, 16.086], [0.889, 3.402, 13.727], [0.56, 2.18, 12.561], [9.117, 1.512, 16.204], [2.748, 6.388, 14.109], [0.556, 9.857, 15.368], [2.048, 3.464, 16.447], [3.917, 8.961, 15.755], [9.829, 0.094, 18.234], [9.909, 3.674, 10.738], [7.801, 1.447, 13.04]]}, "structure_after_r2SCAN": {"cell_angstrom": [10.5, 10.5, 29.0], "elements": "O O Si Si Si O O O Si O O Si O O Si O Si O Si Si O O O O O Si O Si O O O O Si O Si Si O O Si O O O O Si O O O O O O Si O O Si O O O O O O Si O Si O Si Si O O O Si Si O O O O O O O Hf O O Hf O Hf O Hf Hf O Hf O Hf Hf O O Hf O O O Hf O O O O O O Hf O O Hf O O Hf O O Hf O Hf O Hf O Hf Hf Hf O Hf O Hf O O O Hf O O O O O O O O O Hf O O Hf Ga Ge O Ga O Ga O Ga O O Ga Ge O O O O Ga O O O O", "tags": "111000111001100110111010000111100000001000100111101011110011111010111000221111211121221112211211222122211221112111112111122122111212121122111112111111111111111111111", "positions_angstrom": [[4.853, 8.898, 10.437], [9.727, 0.987, 10.443], [1.757, 9.373, 11.926], [5.177, 0.056, 6.935], [10.236, 8.836, 7.32], [8.065, 0.122, 8.634], [4.539, 4.816, 12.746], [2.557, 3.84, 14.085], [6.245, 0.905, 12.668], [1.141, 4.42, 7.714], [4.697, 5.555, 5.754], [3.565, 5.136, 13.976], [1.617, 7.613, 17.388], [2.021, 5.082, 5.349], [1.091, 3.98, 6.148], [1.08, 6.146, 9.595], [1.316, 6.721, 13.077], [6.965, 6.523, 6.897], [9.157, 10.146, 9.727], [4.755, 4.896, 9.517], [7.358, 9.857, 16.988], [5.476, 10.496, 8.498], [8.088, 6.875, 9.272], [4.266, 1.364, 6.536], [8.49, 2.088, 6.905], [3.159, 6.142, 5.88], [2.283, 10.496, 5.564], [5.128, 10.438, 10.056], [1.687, 7.709, 11.876], [0.284, 9.682, 12.572], [4.858, 6.324, 10.272], [9.384, 10.019, 6.525], [2.674, 8.983, 6.078], [4.204, 9.258, 6.655], [2.622, 1.268, 6.548], [8.585, 3.684, 6.561], [8.774, 4.814, 7.742], [2.877, 6.382, 7.467], [2.35, 0.899, 9.715], [6.706, 0.15, 6.328], [2.934, 7.616, 5.196], [1.292, 8.655, 6.909], [1.784, 10.047, 10.448], [8.154, 0.487, 7.056], [1.854, 2.555, 5.969], [8.507, 9.116, 10.771], [3.192, 4.591, 9.305], [5.749, 10.315, 13.733], [5.322, 3.723, 10.49], [9.471, 7.399, 7.128], [5.539, 3.746, 12.064], [7.084, 4.106, 5.97], [6.843, 7.362, 11.524], [0.091, 2.284, 10.871], [6.242, 0.491, 11.105], [4.523, 10.1, 18.689], [10.009, 3.853, 5.715], [5.543, 4.683, 8.118], [0.26, 7.488, 14.152], [9.401, 6.675, 11.501], [8.243, 7.511, 10.766], [7.099, 4.199, 12.342], [10.16, 9.14, 13.938], [2.164, 1.002, 8.108], [5.262, 7.557, 11.275], [2.068, 5.464, 8.53], [1.544, 2.21, 10.186], [3.877, 0.958, 10.208], [5.342, 2.305, 12.809], [8.352, 6.4, 7.76], [6.032, 5.204, 6.644], [10.206, 9.215, 8.901], [9.137, 3.454, 21.923], [1.631, 10.314, 21.304], [10.054, 1.909, 20.144], [6.297, 7.581, 15.208], [0.957, 2.397, 15.107], [4.628, 7.325, 17.823], [3.074, 8.715, 21.752], [4.746, 1.938, 19.949], [7.192, 4.592, 19.927], [8.669, 8.623, 18.249], [9.716, 8.798, 23.567], [5.744, 3.695, 20.937], [1.662, 1.72, 23.229], [2.843, 1.678, 21.566], [0.335, 0.91, 16.369], [4.768, 5.855, 20.666], [5.494, 3.512, 16.228], [3.891, 3.496, 21.718], [8.448, 1.535, 21.718], [0.479, 0.229, 19.617], [4.473, 5.168, 15.348], [6.572, 4.87, 22.463], [5.832, 0.155, 20.619], [1.267, 5.187, 16.061], [9.528, 7.148, 21.681], [6.974, 7.861, 23.494], [5.699, 6.734, 22.542], [7.304, 7.035, 18.323], [9.642, 10.289, 21.427], [1.266, 3.67, 21.429], [1.743, 8.766, 23.382], [0.746, 2.81, 17.624], [2.752, 8.319, 19.743], [0.388, 7.041, 23.142], [1.485, 6.93, 21.444], [2.011, 0.168, 17.673], [5.738, 7.436, 19.575], [1.967, 5.199, 19.566], [1.654, 5.145, 23.452], [3.781, 1.404, 18.28], [2.907, 9.884, 12.9], [6.556, 2.244, 21.88], [7.698, 1.23, 17.721], [7.11, 9.101, 19.738], [8.482, 5.358, 21.683], [9.075, 8.126, 16.344], [0.614, 3.571, 19.498], [4.611, 7.656, 12.734], [1.119, 7.082, 19.352], [2.785, 5.291, 21.743], [0.274, 3.503, 23.123], [9.876, 6.704, 18.229], [8.144, 8.658, 22.089], [9.658, 1.538, 23.41], [3.242, 8.838, 17.441], [9.667, 4.908, 19.854], [7.423, 1.163, 19.683], [7.141, 10.451, 22.086], [0.061, 6.697, 16.248], [9.678, 5.328, 23.464], [8.575, 9.209, 13.939], [5.158, 8.506, 21.305], [7.186, 6.977, 21.096], [3.538, 2.935, 16.84], [3.704, 6.881, 22.804], [4.069, 0.139, 21.99], [5.74, 1.842, 17.319], [-0.116, 8.773, 19.481], [8.252, 5.217, 18.303], [2.158, 1.799, 19.656], [6.187, 4.983, 17.267], [0.45, 10.388, 23.016], [7.56, 8.838, 15.384], [7.932, 3.133, 13.406], [9.482, 3.735, 14.053], [5.521, 6.543, 16.386], [0.806, 5.2, 12.622], [-0.075, 5.394, 10.754], [7.108, 3.356, 15.015], [4.305, 9.109, 13.815], [9.063, 5.26, 16.335], [8.208, 3.242, 17.72], [8.886, 3.476, 15.936], [0.823, 3.468, 13.587], [0.491, 2.209, 12.467], [8.995, 1.605, 15.994], [2.643, 6.45, 13.961], [0.378, 9.881, 15.196], [1.903, 3.552, 16.284], [3.77, 9.029, 15.623], [9.65, 0.183, 18.018], [9.846, 3.685, 10.627], [7.78, 1.458, 13.007]]}, "run_times": ["melt and quench of 2 cells with the learned potential PET-MAD, 64 runs (165 atoms): 2,608 to 5,691 s each on 4 vCPUs (AMD EPYC, Intel Xeon).", "r²SCAN relaxation, 128 runs (165 atoms): 103 to 816 s each on 16 vCPUs (AMD EPYC, Intel Xeon).", "HSE06 single point, 4 runs (165 atoms): 396 to 759 s each on 16 vCPUs (AMD EPYC)."]}